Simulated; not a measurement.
{"formula": "IrO2", "space_group": "P4_2/mnm", "property": "band gap", "method": {"name": "HSE06, without phonons or spin–orbit coupling, but for the values that name the coupling", "program": "dft", "known_error": "In our tests HSE06 closed several narrow gaps, of up to 0.3 eV, and an optical one of 0.75 eV. A zero can also be false where the real crystal has a lower symmetry."}, "notes": ["The calculation keeps the crystal's symmetry, so it could miss a gap that needs orbitals or charges to order, or atoms to pair."], "structure": {"cell": {"a": 4.487, "c": 3.162}, "sites": [["Ir", "2a", 0, 0, 0], ["O", "4f", 0.3086, 0.3086, 0]], "relaxed_in": "r²SCAN", "starting_structure": "a measured one from the Crystallography Open Database"}, "values": {"band_gap_eV": 0.0, "band_gap_with_spin_orbit_eV": 0.0}, "measured": ["Measured: band gap 0 eV (rutile, metallic, no gap)."], "ground_state": {"method": "r²SCAN", "program": "dft", "energy_above_hull_meV_per_atom": 0, "band_gap_eV": 0.0, "band_gap_with_spin_orbit_eV": 0.0, "magnetic_order": "none"}, "notes_on_the_results": {"notes": ["When HSE06 is made self-consistent with spin–orbit coupling, there is still no gap."]}, "run_times": {"this_property": ["HSE06 single point with band energies (6 atoms, 250 k-points, bands at 7 k-points): 53 s on 16 vCPUs (AMD EPYC).", "HSE06 single point (6 atoms, 250 k-points): 12 s on 16 vCPUs (AMD EPYC).", "r²SCAN+SOC single point with band energies (6 atoms, 432 k-points, with a search for the band edges): 32 s on 16 vCPUs (AMD EPYC).", "HSE06+SOC single point with band energies (6 atoms, 250 k-points, bands at 3 k-points): 3.0 min on 16 vCPUs (AMD EPYC).", "Together these used 73 vCPU-minutes."]}}